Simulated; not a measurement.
{"material": "amorphous SiO₂/largely crystalline HfO₂ with an oxide layer of 75% In and 25% Ge", "family": "dipole layers between amorphous silica and largely crystalline hafnia", "design": {"dopant": "Ge", "codopant": "In", "share": 75}, "added_cations_1e14_per_cm2": {"Ge": 1.81, "In": 5.44}, "method": "Learned potentials made this structure. NEP89 quenched the two films, and PET-MAD relaxed them, and then, with every mass set to 25 u, melted the middle of the stack at 5000 K, held it at 3200 K for 4.5 ps, cooled it to 1400 K in 9 ps and then to 100 K, and relaxed it. r²SCAN at 500 eV (PAW, Γ point, dipole correction) then relaxed it for up to 12 steps, towards 0.12 eV/Å. Atoms tagged 0 stayed where the potentials put them, and those tagged 2 moved as one body. The undoped stacks' and crystalline oxides' values were calculated beforehand in the DFT code, with the same PAW files. A threshold shift is the vacuum step of a blank, which is the same stack with a layer of HfO₂, less this stack's.", "check_against_measurements": "This method missed its check: for six elements, differences between mean shifts were 0.32 V off, where 0.25 was allowed and predicting no change gives 0.44. That supports a large change's direction, and not its size. The other quantities are unchecked. No measured shift was compared for Ge. No measured shift was compared for In.", "limits": "There is no silicon channel, gate metal or fixed charge, and the layer was put at the interface by hand. The potentials have no explicit long-range electrostatics. PET-MAD's energies favour large dipoles more than r²SCAN's do, so it probably exaggerates differences between layers. The slab's free faces can set its gap. The melt's height is fixed by an assumed volume for each oxide, which the added thickness mostly repeats.", "note": "This is one small glass. Its step scatters from glass to glass by 0.6 to 1.2 V, depending on the layer, so only the mean of many is a prediction. A state's shares are as the DFT code divides it among the atoms, and another division would give other shares.", "zero_of_the_shifts": "The blank only adds HfO₂ to HfO₂, which should shift nothing, yet its vacuum step lies 0.26 ± 0.05 V from that of the stack with no layer, for an unknown cause. So the zero of these shifts is unsure by about that much, and those from the blank were mostly more negative than the measured ones. This layer's mean shift is negative from the blank and positive from the stack with no layer, so the calculation doesn't show which way it moves a threshold.", "threshold_shift_of_all_cells_V": {"mean": -0.143, "standard_error": 0.076, "cells": 127, "mean_from_the_stack_with_no_layer": 0.118}, "r2SCAN": {"vacuum_step_hafnia_less_silica_eV": -1.803, "slab_gap_eV": 3.042, "highest_filled_state_shares": {"Si": 0.03, "O": 0.96, "Hf": 0.0, "Ge": 0.0, "In": 0.01}, "lowest_empty_state_shares": {"Si": 0.01, "O": 0.51, "Hf": 0.13, "Ge": 0.01, "In": 0.35}, "threshold_shift_V": -0.219, "largest_force_left_eV_per_angstrom": 0.069, "dopants": {"Ge": {"effective_coordination_number": 4.32, "oxygen_bond_angstrom": 1.78, "share_of_its_oxygens_on_Si": 0.22, "share_of_its_oxygens_on_Hf": 0.67}, "In": {"effective_coordination_number": 4.88, "oxygen_bond_angstrom": 2.153, "share_of_its_oxygens_on_Si": 0.43, "share_of_its_oxygens_on_Hf": 0.68}}, "Si_O_Si_bridges": 40, "oxygens_on_one_Si": 16, "O_O_bonds": 0}, "structure_from_the_learned_potentials": {"cell_angstrom": [10.5, 10.5, 29.0], "elements": "Si O Si O Si O Si Si O O O Si O Si O O O Si O O O O Si O Si O O O O Si O O O O O O Si Si Si Si Si O O O O O Si O O O O O O O O O Si O O O Si Si O O O Si O Si O O Si Si O O Hf Hf O O Hf O Hf O O O O Hf Hf O Hf O Hf O O Hf O O O O O Hf O Hf O O O O Hf O O O O Hf O O Hf O O Hf Hf O O Hf O Hf Hf O Hf O O O Hf O O O Hf O O O O O O Hf Hf O Ge In In O In O O O O Ge O In O O In O In O O O O", "tags": "010100001111110111111101100110010010111010000111100000100001010011010010121221122121122112221112211121211111221211112211122212121221221222121222111111111111111111111", "positions_angstrom": [[3.743, 9.258, 7.281], [6.443, 4.615, 9.652], [0.996, 9.025, 6.44], [3.34, 5.903, 15.258], [5.669, 6.847, 7.447], [3.729, 0.395, 7.494], [1.188, 6.043, 6.12], [9.689, 3.949, 5.889], [8.57, 8.739, 12.116], [1.788, 8.866, 12.441], [5.583, 1.416, 13.539], [8.725, 1.33, 9.339], [1.498, 7.526, 10.251], [5.588, 2.871, 12.738], [6.398, 7.084, 8.872], [0.873, 2.65, 11.468], [5.813, 9.451, 13.704], [3.526, 6.69, 13.78], [0.14, 4.622, 9.983], [8.724, 0.082, 10.366], [5.035, 6.575, 13.3], [6.8, 3.829, 13.061], [3.985, 4.706, 6.242], [7.987, 0.56, 12.978], [1.625, 1.824, 17.944], [5.349, 4.508, 5.316], [6.988, 3.467, 7.149], [8.975, 2.637, 10.256], [2.715, 0.771, 12.403], [10.188, 5.199, 8.554], [9.614, 4.097, 7.516], [10.479, 0.172, 12.316], [8.946, 6.193, 8.839], [3.477, 3.138, 6.48], [2.404, 6.366, 12.632], [4.702, 2.614, 8.562], [6.711, 0.306, 13.936], [8.774, 7.147, 12.152], [5.116, 3.561, 9.881], [4.295, 1.884, 7.177], [10.078, 3.533, 11.087], [2.595, 9.152, 6.132], [4.532, 5.652, 7.492], [8.241, 4.316, 5.183], [0.747, 9.041, 8.05], [3.757, 4.205, 10.47], [1.375, 7.392, 11.861], [7.802, 6.439, 11.087], [10.37, 6.901, 12.134], [8.18, 1.117, 6.145], [0.695, 7.567, 5.773], [9.844, 1.242, 8.154], [0.072, 10.287, 5.951], [0.232, 5.026, 5.302], [1.593, 10.174, 10.208], [2.716, 5.594, 5.716], [6.854, 4.629, 5.998], [5.634, 1.477, 6.365], [7.288, 1.22, 8.556], [5.549, 2.548, 11.142], [9.772, 1.103, 6.503], [8.961, 10.284, 11.926], [5.046, 8.304, 6.944], [3.22, 8.6, 8.674], [9.4, 4.207, 12.385], [7.407, 5.991, 9.575], [6.85, 6.189, 6.508], [1.745, 8.827, 9.304], [0.929, 5.877, 7.731], [10.278, 2.436, 5.705], [1.492, 10.377, 11.814], [7.044, 1.832, 7.06], [7.11, 5.419, 18.949], [3.092, 3.062, 21.804], [1.144, 9.9, 16.301], [1.844, 6.554, 23.39], [5.947, 4.808, 23.814], [7.101, 0.4, 15.501], [0.613, 7.814, 18.774], [0.697, 4.805, 23.817], [1.844, 3.056, 23.39], [2.294, 8.384, 19.696], [8.342, 3.055, 21.805], [3.943, 6.502, 17.812], [0.483, 1.377, 16.809], [9.755, 8.304, 22.286], [7.094, 3.056, 23.391], [2.079, 8.216, 17.025], [8.898, 10.014, 19.406], [0.699, 8.305, 23.811], [4.506, 8.308, 22.286], [5.621, 10.058, 22.001], [4.305, 4.758, 20.067], [8.311, 4.387, 14.116], [6.47, 2.854, 18.898], [0.699, 1.306, 23.813], [8.341, 6.559, 21.804], [9.268, 1.384, 20.111], [10.017, 6.532, 17.516], [6.928, 4.452, 17.158], [3.14, 4.81, 23.762], [3.374, 6.571, 19.661], [0.37, 6.553, 22.001], [7.482, 5.735, 15.734], [2.63, 0.211, 15.381], [9.747, 8.268, 20.172], [3.623, 10.017, 19.502], [1.23, 4.223, 16.67], [0.372, 3.056, 22.0], [3.09, 10.056, 21.803], [4.778, 8.1, 20.161], [9.756, 4.804, 22.287], [4.883, 10.102, 18.028], [10.268, 9.475, 17.983], [6.583, 9.589, 17.152], [4.278, 1.372, 20.09], [8.391, 1.31, 23.762], [1.842, 10.055, 23.388], [9.359, 7.176, 15.695], [7.318, 8.792, 18.962], [7.758, 8.326, 15.999], [9.756, 1.307, 22.287], [5.948, 1.306, 23.816], [7.092, 6.557, 23.389], [4.502, 3.066, 18.968], [3.141, 8.306, 23.761], [0.207, 4.607, 18.417], [3.14, 1.308, 23.756], [10.14, 5.469, 14.81], [8.388, 4.808, 23.759], [4.506, 4.808, 22.287], [9.566, 4.625, 20.142], [8.391, 8.307, 23.762], [8.34, 10.058, 21.805], [8.277, 3.108, 19.738], [5.62, 3.057, 22.002], [3.091, 6.557, 21.804], [5.949, 8.309, 23.813], [2.068, 0.336, 18.48], [0.368, 10.055, 22.001], [1.474, 5.942, 19.235], [4.508, 1.306, 22.285], [7.094, 10.057, 23.391], [5.62, 6.558, 21.999], [0.546, 3.987, 15.086], [8.755, 1.776, 16.373], [6.9, 7.066, 20.038], [8.909, 3.552, 17.814], [6.391, 7.457, 14.556], [1.01, 2.863, 19.001], [7.382, 3.184, 15.658], [10.473, 8.73, 15.222], [9.712, 2.886, 14.812], [3.574, 7.448, 16.372], [4.241, 3.513, 13.394], [3.759, 10.129, 13.826], [7.993, 0.493, 17.857], [4.986, 3.999, 17.06], [3.484, 3.753, 15.635], [3.236, 8.139, 14.524], [2.677, 3.287, 12.014], [8.231, 6.688, 13.631], [1.952, 3.559, 14.196], [5.209, 8.156, 16.218], [3.077, 2.49, 17.494]]}, "structure_after_r2SCAN": {"cell_angstrom": [10.5, 10.5, 29.0], "elements": "Si O Si O Si O Si Si O O O Si O Si O O O Si O O O O Si O Si O O O O Si O O O O O O Si Si Si Si Si O O O O O Si O O O O O O O O O Si O O O Si Si O O O Si O Si O O Si Si O O Hf Hf O O Hf O Hf O O O O Hf Hf O Hf O Hf O O Hf O O O O O Hf O Hf O O O O Hf O O O O Hf O O Hf O O Hf Hf O O Hf O Hf Hf O Hf O O O Hf O O O Hf O O O O O O Hf Hf O Ge In In O In O O O O Ge O In O O In O In O O O O", "tags": "010100001111110111111101100110010010111010000111100000100001010011010010121221122121122112221112211121211111221211112211122212121221221222121222111111111111111111111", "positions_angstrom": [[3.743, 9.258, 7.281], [6.462, 4.6, 9.625], [0.996, 9.025, 6.44], [3.477, 5.734, 15.067], [5.669, 6.847, 7.447], [3.729, 0.395, 7.494], [1.188, 6.043, 6.12], [9.689, 3.949, 5.889], [8.684, 8.658, 12.063], [1.902, 8.804, 12.357], [5.675, 1.282, 13.427], [8.728, 1.298, 9.326], [1.493, 7.49, 10.183], [5.685, 2.752, 12.657], [6.398, 7.084, 8.872], [0.948, 2.514, 11.284], [5.946, 9.306, 13.535], [3.677, 6.533, 13.599], [0.17, 4.588, 9.951], [8.799, 0.023, 10.319], [5.182, 6.405, 13.115], [6.914, 3.699, 12.939], [3.985, 4.706, 6.242], [8.083, 0.492, 12.898], [1.814, 1.597, 17.731], [5.349, 4.508, 5.316], [6.988, 3.467, 7.149], [8.972, 2.599, 10.241], [2.81, 0.716, 12.317], [10.188, 5.199, 8.554], [9.614, 4.097, 7.516], [10.561, 0.088, 12.313], [8.946, 6.193, 8.839], [3.477, 3.138, 6.48], [2.518, 6.278, 12.478], [4.702, 2.614, 8.562], [6.8, 0.174, 13.817], [8.88, 7.064, 12.088], [5.156, 3.542, 9.863], [4.295, 1.884, 7.177], [10.159, 3.438, 11.006], [2.595, 9.152, 6.132], [4.532, 5.652, 7.492], [8.241, 4.316, 5.183], [0.747, 9.041, 8.05], [3.816, 4.182, 10.496], [1.464, 7.323, 11.788], [7.842, 6.388, 11.069], [10.472, 6.815, 12.088], [8.18, 1.117, 6.145], [0.695, 7.567, 5.773], [9.844, 1.242, 8.154], [0.072, 10.287, 5.951], [0.232, 5.026, 5.302], [1.601, 10.156, 10.169], [2.716, 5.594, 5.716], [6.854, 4.629, 5.998], [5.634, 1.477, 6.365], [7.288, 1.22, 8.556], [5.597, 2.466, 11.062], [9.772, 1.103, 6.503], [9.057, 10.206, 11.87], [5.046, 8.304, 6.944], [3.22, 8.6, 8.674], [9.548, 4.106, 12.33], [7.411, 5.979, 9.558], [6.85, 6.189, 6.508], [1.747, 8.81, 9.282], [0.929, 5.877, 7.731], [10.278, 2.436, 5.705], [1.562, 10.333, 11.768], [7.044, 1.832, 7.06], [7.332, 5.174, 18.809], [3.299, 2.829, 21.599], [1.302, 9.691, 16.116], [2.05, 6.32, 23.186], [6.153, 4.575, 23.609], [7.194, 0.23, 15.38], [0.803, 7.585, 18.58], [0.904, 4.571, 23.612], [2.051, 2.823, 23.185], [2.484, 8.146, 19.501], [8.548, 2.822, 21.6], [4.114, 6.304, 17.609], [0.645, 1.165, 16.625], [9.962, 8.071, 22.081], [7.3, 2.823, 23.186], [2.235, 8.007, 16.832], [9.097, 9.799, 19.213], [0.906, 8.071, 23.606], [4.713, 8.075, 22.081], [5.828, 9.824, 21.796], [4.499, 4.52, 19.86], [8.418, 4.217, 14.013], [6.638, 2.642, 18.702], [0.906, 1.073, 23.608], [8.547, 6.326, 21.599], [9.477, 1.168, 19.913], [10.191, 6.309, 17.352], [7.062, 4.248, 17.011], [3.347, 4.576, 23.558], [3.569, 6.333, 19.46], [0.576, 6.319, 21.796], [7.617, 5.55, 15.62], [2.772, 0.038, 15.21], [9.942, 8.046, 19.977], [3.782, 9.792, 19.312], [1.42, 4.017, 16.464], [0.578, 2.823, 21.795], [3.297, 9.822, 21.598], [4.975, 7.867, 19.965], [9.963, 4.571, 22.082], [5.029, 9.885, 17.841], [10.455, 9.252, 17.798], [6.74, 9.4, 16.992], [4.467, 1.135, 19.898], [8.598, 1.076, 23.557], [2.049, 9.821, 23.183], [9.503, 7.002, 15.563], [7.496, 8.595, 18.785], [7.907, 8.156, 15.845], [9.963, 1.074, 22.082], [6.155, 1.073, 23.611], [7.299, 6.324, 23.184], [4.672, 2.823, 18.768], [3.348, 8.073, 23.556], [0.401, 4.387, 18.23], [3.347, 1.075, 23.551], [10.257, 5.297, 14.692], [8.594, 4.574, 23.554], [4.713, 4.574, 22.082], [9.78, 4.377, 19.95], [8.598, 8.074, 23.558], [8.547, 9.825, 21.6], [8.462, 2.882, 19.541], [5.827, 2.824, 21.797], [3.298, 6.324, 21.599], [6.156, 8.076, 23.608], [2.242, 0.108, 18.275], [0.574, 9.822, 21.796], [1.676, 5.713, 19.035], [4.715, 1.073, 22.08], [7.301, 9.824, 23.187], [5.826, 6.325, 21.794], [0.662, 3.815, 14.904], [8.916, 1.58, 16.215], [7.092, 6.858, 19.836], [9.103, 3.335, 17.632], [6.516, 7.305, 14.388], [1.247, 2.656, 18.797], [7.516, 2.98, 15.516], [10.625, 8.529, 15.043], [9.838, 2.7, 14.659], [3.735, 7.261, 16.183], [4.359, 3.386, 13.343], [3.888, 9.965, 13.652], [8.18, 0.29, 17.694], [5.121, 3.827, 16.903], [3.599, 3.592, 15.468], [3.422, 7.981, 14.356], [2.753, 3.117, 11.932], [8.367, 6.565, 13.558], [2.047, 3.419, 13.988], [5.369, 7.973, 16.057], [3.268, 2.238, 17.255]]}, "run_times": ["melt and quench of 2 cells with the learned potential PET-MAD, 64 runs (165 atoms): 2,403 to 6,592 s each on 4 vCPUs (AMD EPYC, Intel Xeon).", "r²SCAN relaxation, 128 runs (165 atoms): 144 to 1,420 s each on 16 vCPUs (AMD EPYC, Intel Xeon).", "HSE06 single point, 4 runs (165 atoms): 436 to 690 s each on 16 vCPUs (AMD EPYC, Intel Xeon)."]}